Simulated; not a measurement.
{"material": "Zr₅Si₃ on InGaP₂(110)", "family": "semiconductors under one contact", "design": {"semiconductor": "InGaP2", "face": "(110)", "contact": "Zr5Si3"}, "name": "Zr₅Si₃ on InGaP₂(110)", "semiconductor": "InGaP2", "semiconductor_face": "(110)", "contact": "Zr5Si3", "contact_structure": "Mn₅Si₃ type", "contact_space_group": "P6_3/mcm", "spin": "none, so any magnetic order is left out", "terminating_element": null, "segregated_element": null, "method": "Periodic cells of alternating semiconductor and contact, each with two interfaces and its own orientation of the contact, which takes the strain. The learned potential PET-MAD chose each cell's endings and arrangement. Our DFT code then relaxed all but the semiconductor's middle in r²SCAN (PAW, 480 eV). A barrier joins r²SCAN's Fermi level to the bulk's HSE06 band edges through the electrostatic potential in that middle, with spin–orbit coupling in the valence edge. It and the interface energy are means of the cell's two interfaces. The interface energy is against the bulk semiconductor and the strained contact, whose strain energy is the learned potential's, at the chemical potentials given, which are in the middle of any range that is left free, and against the pure element for any added atoms. That with no reservoir has each cell at the potentials that favour it least, of those that the two crystals allow with the difference between the two mixed elements held as given. A relaxation has settled once its forces are under 0.12 eV/Å and the next step promises under 0.03 eV, or once they are under 0.35 eV/Å and two steps have gained under 0.03 eV.", "check_against_measurements": {"summary": "The calculated electron barriers were compared with 84 published values, for cleanly laid metals and a few silicides on 16 semiconductors, and their difference between two semiconductors under one contact was 0.42 eV off (root mean square), or 0.38 eV without two partly finished cases. Diamond, SiC, GaN and ZnO were then set aside, as their barriers had been 0.6 to 1.2 eV off in separate checks of changing the contact, and on the other eleven it was 0.30 eV off, against 0.58 eV for predicting none, with barriers that were 0.16 eV too low on average, and nearly 0.4 eV on ZnS, ZnTe and CdTe. The difference between two contacts on one III–V crystal was worse than predicting none, and so was that between two nitrides or other such compounds on Si or Ge. On Ge, counting a later comparison, six of the seven contacts that were calculated under 0.35 eV measure 0.49 to 0.60. The ordered alloys, InAs, GaSb, AlSb, AlP, BP, BAs, BeTe, CdSe, the polar faces of CdS, compound contacts on any of these but Si and Ge, hole barriers, interface energies and the effect of changing the face are unchecked.", "properties": {"electron barrier": {"bar": "missed, with an error in a change of 0.42 eV, against a bar of 0.40 and 1.50 for predicting no change, once two partly finished cases are counted", "least_change_taken_as_resolved": "0.45 eV"}}, "failed": {"a barrier's change between two contacts on one III–V crystal": "an error in a change of 0.22 eV, against a bar of 0.40 and 0.17 for predicting no change", "a barrier's change between two nitrides or other such compounds on Si or Ge": "an error in a change of 0.36 eV, against a bar of 0.40 and 0.26 for predicting no change"}}, "notes": ["every interface is clean and at 0 K; the search lets the outer 3 to 4 Å of each crystal mix, which for a reactive metal can take up most or all of the contact, as that may be only 11 Å thick", "the search is short and can miss the lowest arrangement, and the barriers have no image lowering or band bending", "the k-mesh is shifted to leave out the zone's centre, so states at a band's very edge aren't sampled; a negative barrier means that the Fermi level lies in the band, and its size is rough", "VASP supplied the band edges' small steps from the k-mesh to the true extrema, and the spin–orbit shift", "the two mixed elements' chemical potentials differ as the energies of formation of InP and GaP do, or as nearly as the contact allows", "InGaP₂ is an ordered crystal, which stands for the alloy with equal parts"], "caution": "Some of these results are doubtful; see the notes after them.", "electron_barrier_eV": 0.57, "hole_barrier_eV": 1.17, "hse06_band_gap_eV": 1.73, "interface_energy_J_per_m2": -0.01, "interface_energy_with_no_reservoir_J_per_m2": 1.3, "values_are": "means over the cells", "cells_without_a_result": 0, "barrier_standard_error_eV": 0.14, "barrier_standard_error_is": "from the 0.14 eV by which such a contact's cells usually scatter", "chemical_potentials_against_the_elements_eV": {"In": -0.35, "Ga": -0.64, "P": -0.35, "Zr": -0.7, "Si": -1.17}, "cells": [{"contact_face": "(10-10)", "contact_strains_percent": [2.5, 0.1], "area_angstrom2": 45.7, "formula": "Ga12In13P29Si8Zr22", "electron_barrier_eV": 0.57, "hole_barrier_eV": 1.17, "interface_energy_J_per_m2": -0.01, "rough_electron_barriers_at_the_semiconductors_upper_and_lower_faces_from_the_field_in_its_middle_eV": [0.49, 0.65], "k_mesh": [6, 4, 1], "largest_force_eV_per_angstrom": 0.145, "relaxation_settled": true, "thickest_mixed_layer_angstrom": 2.4, "contact_atoms": 30, "contact_atoms_over_3.6_angstrom_from_the_semiconductors": 16, "structure_from_the_learned_potential": {"lattice_angstrom": [[0.0, 5.714, 0.0], [-8.004, 0.0, 0.0], [-0.452, -2.43, 39.613]], "species": ["Zr", "Si", "Zr", "Si", "Zr", "Zr", "Zr", "P", "Zr", "In", "P", "P", "Zr", "P", "Ga", "Ga", "P", "In", "In", "P", "P", "Ga", "P", "Ga", "P", "P", "In", "P", "In", "Ga", "P", "Ga", "P", "P", "In", "P", "In", "Ga", "P", "Ga", "P", "P", "In", "P", "In", "Ga", "P", "Ga", "P", "P", "P", "In", "In", "Ga", "Ga", "P", "P", "P", "P", "In", "Zr", "In", "P", "Zr", "Zr", "Zr", "P", "Zr", "Si", "Si", "Zr", "Zr", "Zr", "Zr", "Zr", "Zr", "Si", "Si", "Si", "Si", "Zr", "Zr", "Zr", "Zr"], "cartesian_positions_angstrom": [[-1.146, 3.87, -15.833], [-2.238, 1.057, -15.698], [-5.028, 1.023, -15.69], [-3.925, 3.825, -15.663], [-0.062, 1.044, -14.132], [-6.057, 3.901, -14.047], [-2.932, 5.264, -13.386], [-0.543, 3.792, -13.369], [-2.843, 2.445, -13.144], [-5.492, 1.002, -12.719], [-4.755, 3.957, -11.802], [-1.153, 0.533, -11.69], [-7.609, 2.645, -11.272], [-2.489, 1.816, -10.515], [-4.027, 5.612, -10.078], [-7.598, 5.146, -10.117], [-6.003, 1.167, -9.938], [-2.001, 2.798, -8.074], [-5.99, 2.885, -7.979], [-3.958, 4.409, -8.016], [-0.048, 4.38, -7.92], [-4.002, 0.0, -6.003], [-6.003, 1.308, -6.003], [0.0, 0.0, -6.003], [-2.001, 1.308, -6.003], [-4.002, 4.406, -4.002], [-6.003, 2.857, -4.002], [0.0, 4.406, -4.002], [-2.001, 2.857, -4.002], [-4.002, 0.0, -2.001], [-6.003, 1.308, -2.001], [0.0, 0.0, -2.001], [-2.001, 1.308, -2.001], [-4.002, 4.406, 0.0], [-6.003, 2.857, 0.0], [0.0, 4.406, 0.0], [-2.001, 2.857, 0.0], [-4.002, 0.0, 2.001], [-6.003, 1.308, 2.001], [0.0, 0.0, 2.001], [-2.001, 1.308, 2.001], [-4.002, 4.406, 4.002], [-6.003, 2.857, 4.002], [0.0, 4.406, 4.002], [-2.001, 2.857, 4.002], [-4.002, 0.0, 6.003], [-6.003, 1.308, 6.003], [0.0, 0.0, 6.003], [-2.001, 1.308, 6.003], [-3.989, 4.381, 7.96], [-0.018, 4.39, 7.999], [-6.009, 2.872, 7.996], [-2.001, 2.809, 8.047], [-4.038, 5.67, 9.921], [-8.001, 5.704, 9.954], [-6.005, 1.279, 9.977], [-2.002, 1.326, 10.154], [-4.166, 4.182, 11.826], [-0.023, 4.616, 12.119], [-6.23, 2.526, 12.141], [-1.969, 2.982, 12.332], [-2.496, 5.912, 12.766], [-5.299, 1.179, 14.458], [-7.77, 5.717, 14.575], [-7.683, 2.861, 14.698], [-4.756, 4.219, 14.728], [-2.156, 3.986, 14.746], [-2.747, 1.425, 15.458], [-6.657, 4.316, 16.888], [-0.479, 1.388, 16.996], [-5.66, 1.462, 17.006], [-1.507, 4.298, 17.132], [-2.551, 1.447, 18.752], [-4.552, 4.309, 18.688], [-7.531, 5.724, 19.294], [-7.533, 2.878, 19.28], [-5.112, 1.45, 19.686], [-1.996, 4.292, 19.742], [-1.102, 1.449, 21.159], [-5.985, 4.295, 21.212], [-3.568, 2.874, 21.605], [-3.57, 5.732, 21.588], [-6.532, 1.441, 22.172], [-0.566, 4.303, 22.149]]}, "structure_relaxed_in_r2scan": {"lattice_angstrom": [[0.0, 5.714, 0.0], [-8.004, 0.0, 0.0], [-0.355, -2.344, 39.607]], "species": ["Zr", "Si", "Zr", "Si", "Zr", "Zr", "Zr", "P", "Zr", "In", "P", "P", "Zr", "P", "Ga", "Ga", "P", "In", "In", "P", "P", "Ga", "P", "Ga", "P", "P", "In", "P", "In", "Ga", "P", "Ga", "P", "P", "In", "P", "In", "Ga", "P", "Ga", "P", "P", "In", "P", "In", "Ga", "P", "Ga", "P", "P", "P", "In", "In", "Ga", "Ga", "P", "P", "P", "P", "In", "Zr", "In", "P", "Zr", "Zr", "Zr", "P", "Zr", "Si", "Si", "Zr", "Zr", "Zr", "Zr", "Zr", "Zr", "Si", "Si", "Si", "Si", "Zr", "Zr", "Zr", "Zr"], "cartesian_positions_angstrom": [[-1.179, 3.817, -15.814], [-2.264, 0.976, -15.662], [-5.062, 0.971, -15.681], [-3.982, 3.804, -15.632], [-0.079, 1.025, -14.116], [-6.111, 3.859, -13.995], [-2.944, 5.244, -13.31], [-0.58, 3.816, -13.353], [-2.894, 2.419, -13.221], [-5.494, 0.99, -12.734], [-4.839, 3.956, -11.762], [-1.167, 0.469, -11.633], [-7.65, 2.622, -11.277], [-2.494, 1.847, -10.539], [-4.026, 5.648, -10.082], [-7.584, 5.138, -10.092], [-6.028, 1.162, -9.938], [-1.969, 2.786, -8.106], [-5.981, 2.888, -7.999], [-3.937, 4.406, -8.022], [-0.031, 4.384, -7.902], [-4.002, 0.0, -6.003], [-6.003, 1.308, -6.003], [0.0, 0.0, -6.003], [-2.001, 1.308, -6.003], [-4.002, 4.406, -4.002], [-6.003, 2.857, -4.002], [0.0, 4.406, -4.002], [-2.001, 2.857, -4.002], [-4.002, 0.0, -2.001], [-6.003, 1.308, -2.001], [0.0, 0.0, -2.001], [-2.001, 1.308, -2.001], [-4.002, 4.406, 0.0], [-6.003, 2.857, 0.0], [0.0, 4.406, 0.0], [-2.001, 2.857, 0.0], [-4.002, 0.0, 2.001], [-6.003, 1.308, 2.001], [0.0, 0.0, 2.001], [-2.001, 1.308, 2.001], [-4.002, 4.406, 4.002], [-6.003, 2.857, 4.002], [0.0, 4.406, 4.002], [-2.001, 2.857, 4.002], [-4.002, 0.0, 6.003], [-6.003, 1.308, 6.003], [0.0, 0.0, 6.003], [-2.001, 1.308, 6.003], [-3.999, 4.386, 7.954], [-0.03, 4.377, 7.987], [-6.009, 2.869, 8.011], [-2.023, 2.816, 8.05], [-4.047, 5.625, 9.958], [-8.02, 5.724, 9.928], [-5.999, 1.272, 9.973], [-2.027, 1.326, 10.146], [-4.128, 4.103, 11.814], [-0.006, 4.746, 12.128], [-6.48, 2.35, 12.195], [-1.812, 2.998, 12.295], [-2.552, 5.938, 12.823], [-5.266, 1.282, 14.489], [-7.729, 5.739, 14.606], [-7.679, 2.872, 14.759], [-4.745, 4.234, 14.609], [-2.133, 3.998, 14.738], [-2.743, 1.433, 15.459], [-6.648, 4.346, 16.915], [-0.45, 1.4, 17.027], [-5.644, 1.47, 17.045], [-1.509, 4.35, 17.132], [-2.519, 1.483, 18.78], [-4.515, 4.329, 18.691], [-7.489, 5.748, 19.314], [-7.498, 2.9, 19.288], [-5.079, 1.49, 19.719], [-1.957, 4.319, 19.761], [-1.066, 1.466, 21.169], [-5.933, 4.311, 21.212], [-3.525, 2.898, 21.636], [-3.526, 5.757, 21.633], [-6.507, 1.45, 22.22], [-0.53, 4.324, 22.146]]}}], "notes_on_the_results": {"notes": ["in cell 1 the two interfaces together are rich in the semiconductor's anions, as the search could choose among a face's endings and add atoms; a real contact with fewer to draw on could have another barrier", "in its cell the two crystals have mixed, so the interface isn't abrupt: the barrier there is that of the mixed layer found, and not of the contact's own crystal and face, and the interface energy includes the heat of that reaction, as far as this thin cell and short search let it go", "the search could add or remove atoms at the chemical potentials given, as if from a reservoir, and the interface energy includes what that gained; had the two crystals been their only source, with pure elements left over or the alloy's proportions shifted, the same cells would give 1.30 J/m², or less if those elements reacted in turn"]}, "run_times": ["structure search with the learned potential PET-MAD (84 atoms): 501 s on 16 vCPUs (AMD EPYC).", "r²SCAN relaxation in our DFT code (84 atoms): 123 s on 16 vCPUs (Intel Xeon).", "r²SCAN single point in our DFT code (84 atoms): 224 s on 16 vCPUs (AMD EPYC)."]}